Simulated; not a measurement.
{"formula": "Ta2SeS2", "space_group": "P2_1/m", "property": "Bader charges", "method": {"name": "r²SCAN, with Bader's analysis of the density", "program": "our DFT code", "known_error": "In our tests on over 100 crystals, our DFT code's and VASP's mean charges of an element differed by 0.01 e in the median, and by about 0.3 e at most, in perchlorates, where our DFT code's match a calculation with all the electrons."}, "notes": ["Sites are numbered by element in the order of the structure's list, and are given only where an element's atoms differ by 0.05 e or more.", "A Bader charge is not an oxidation state: in a salt it's usually smaller, and in an alloy it also counts how the atoms share the space.", "Our own script averages the atoms' charges, and gives any maximum of the density on a bond between two like atoms of a non-metal or metalloid to those atoms.", "Electrons between the atoms, as in an electride, count as an atom's unless the density has a maximum there.", "The values leave out spin–orbit coupling."], "values": {"mean_charges_e": {"Ta": 1.55, "Se": -1.03, "S": -1.03}, "charges_of_unlike_sites_e": {"Ta1": 1.66, "Ta2": 1.43, "S1": -1.07, "S2": -0.99}, "mean_basin_volumes_Å3": {"Ta": 13.6, "Se": 23.8, "S": 21.8}}, "structure": {"cell": {"a": 6.346, "b": 3.401, "c": 9.041, "beta": 104.09}, "sites": [["Ta", "2e", 0.1203, 0.25, 0.1312], ["Ta", "2e", 0.3261, 0.25, 0.5096], ["Se", "2e", 0.9731, 0.25, 0.659], ["S", "2e", 0.5136, 0.25, 0.3019], ["S", "2e", 0.7381, 0.25, 0.0101]], "relaxed_in": "r²SCAN", "starting_structure": "a calculated one from the Alexandria database"}, "ground_state": {"method": "r²SCAN", "program": "our DFT code", "energy_above_hull_meV_per_atom": 28, "magnetic_order": "none"}, "run_times": {"this_property": ["Our DFT code, r²SCAN single point with Bader charges (10 atoms, 480 k-points): 15 s on 16 vCPUs (AMD EPYC)."]}}